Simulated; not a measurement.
{"formula": "NbNiPt5", "space_group": "P4/mmm", "property": "magnetic moments under pressure", "method": {"name": "r²SCAN, from cells of slightly less and more volume with the shape and atoms relaxed, at 0 K", "program": "dft", "known_error": "In our tests of r²SCAN on three strongly magnetic metals, the net moment's fall with pressure was within 12% of the measured one in two of them, but three times too small in YFe₂, and in 29 crystals whose d ln m/d ln V was 1 or more, another meta-GGA found no magnetic order in half, and typically differed by a factor of two in the rest."}, "notes": ["The values leave out spin–orbit coupling.", "The remaining notes are on the crystal's structure and ground state.", "r²SCAN can give a metal moments that are too large, or that the real one lacks, and can choose the wrong order."], "caution": "The crystal's structure or ground state is in some doubt; see the notes after the results.", "values": {"log_moment_slope_with_log_volume": 1.7, "hydrostatic_bulk_modulus_GPa": 230}, "structure": {"cell": {"a": 3.959, "c": 6.947}, "sites": [["Nb", "1a", 0, 0, 0], ["Ni", "1d", 0.5, 0.5, 0.5], ["Pt", "1c", 0.5, 0.5, 0], ["Pt", "4i", 0, 0.5, 0.2792]], "relaxed_in": "r²SCAN", "starting_structure": "a calculated one from the Alexandria database"}, "ground_state": {"method": "r²SCAN", "program": "dft", "energy_above_hull_meV_per_atom": 50, "magnetic_order": "ferromagnetic", "kind_of_order_is_decided_in_this_method": false}, "notes_on_the_results": {"notes": ["With 2% less and more volume (steps of 0.02 in ln V), and the shape and atoms relaxed, in the same magnetic order, the pressure changes by +4.87 and −4.35 GPa, which is a bulk modulus of 230 GPa. Each 1% of volume changes a by 0.28% and c by 0.44%.", "The integral of the spin density's size, which is 0.31 μB per atom, changes by −3.74% when squeezed and by +3.07% when stretched, so d ln m/d ln V is 1.70. The net moment changes by −0.061 and +0.049 μB per formula unit.", "The remaining notes are on the crystal's structure and ground state.", "The magnetic order is undecided, since the lowest states are too close to rank with confidence."]}, "run_times": {"this_property": ["r²SCAN relaxation in a fixed cell, 5 runs (7 atoms, 810 k-points, spin-polarised): from 11 s (1 step) to 30 s (3 steps) on 16 vCPUs (Intel Xeon), summing to 99 s."]}}